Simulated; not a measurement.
{"material": "amorphous Si₈₂P₁₈ oxide", "family": "silicate glasses and oxynitrides", "design": {"base": "Si", "second": "P", "second_percent": 18, "third": null, "third_percent": 0, "fourth": null, "fourth_percent": 0, "nitrogen": 0}, "nominal_atomic_percent": {"O": 67.64, "P": 5.83, "Si": 26.54}, "method": "One cell of this glass, which learned potentials quenched from the melt and DFT then relaxed. One cell's values scatter about the glass's. Springs kept the hot anions from pairing. So fast a quench leaves more disorder than a real glass has, and the composition may really crystallise or unmix. VASP then calculated the cells in r²SCAN+rVV10 at one k-point, without spin. A learned potential proposes how the ions follow a strain or a field, and directions in which it slides are pinned. That can leave one cell's modulus a fifth too high. The moduli are Voigt's averages, an upper bound. Neighbours are counted within 1.32 times the cation's usual distance to its three nearest anions, and their means are over the cations. The mean bond length averages each kind of bond's median. The formation energy is from the elements' crystals and molecules, with no correction. The electrons' responses are plain r²SCAN's. The spectrum is of independent electrons on a finer mesh, with the empty bands raised by HSE06's shift. Tauc's line is fitted where α is 30,000 to 200,000 per cm, and no gap is given where it ends well below the cells' lowest transitions. The index is at 633 nm, from ε∞ in a finite field, with that spectrum's dispersion.", "check_against_measurements": {"summary": "Against measurements on dense films and bulk glasses of oxides and oxynitrides, this method's mean error, and its root-mean-square error in a change, were: density 1% low and 5% (45 cases); Young's modulus 18% low and 21% (29 cases); index 1% high and 3% (34 cases); dielectric constant κ 3% low and 37% (76 cases); Tauc gap 13% low and 23% (31 cases, and 1 with no value). Over amorphous materials of all sorts, they were 1% high and 2% for 50 bond lengths, and 1% high and 13% for 53 coordination numbers. No formation energy or thermal conductivity was compared.", "properties": {"density": {"bar": "met", "least_change_taken_as_resolved": "12%"}, "Young's modulus": {"bar": "missed, with an error in a change of 21% (23% among films), against a bar of 11% and 64% for predicting no change", "least_change_taken_as_resolved": "26%"}, "refractive index": {"bar": "missed, with an error in a change of 4.1% among films, against a bar of 3.5% and 19% for predicting no change", "least_change_taken_as_resolved": "7%"}, "dielectric constant κ": {"bar": "missed, with an error in a change of 37% (45% among films), against a bar of 15% and 90% for predicting no change", "least_change_taken_as_resolved": "57%"}, "Tauc gap": {"bar": "missed, with an error in a change of 23%, against a bar of 9% and 39% for predicting no change", "least_change_taken_as_resolved": "26%"}, "mean bond length": {"bar": "missed, with an error in a change of 2.7% among films, against a bar of 2% and 22% for predicting no change", "least_change_taken_as_resolved": "4%"}, "mean coordination number": {"bar": "missed, with an error in a change of 13% (15% among films), against a bar of 10% and 69% for predicting no change", "least_change_taken_as_resolved": "17%"}}}, "atoms_in_the_cell": {"O": 69, "P": 6, "Si": 27}, "density_g_per_cm3": 2.433, "youngs_modulus_gpa": 62.509, "mean_coordination": 4.0, "mean_bond_length_angstrom": 1.612, "formation_energy_ev_per_atom": -2.806, "static_dielectric_constant": 4.128, "refractive_index": 1.505, "tauc_gap_ev": 7.972, "bulk_modulus_gpa": 34.455, "shear_modulus_gpa": 26.097, "electronic_dielectric_constant": 2.241, "hse06_gap_between_levels_at_gamma_ev": 6.639, "failures": [], "structure_from_the_learned_potential": {"cubic_cell_side_angstrom": 11.209, "positions_angstrom": {"O": [[4.692, 8.279, 4.801], [9.45, 0.262, 2.846], [0.708, 11.167, 10.038], [9.878, 8.896, 2.45], [4.899, 5.626, 4.904], [2.396, 5.955, 0.793], [6.6, 8.073, 8.869], [6.842, 9.392, 6.673], [7.909, 5.453, 6.927], [9.599, 11.204, 0.322], [4.208, 10.713, 5.893], [2.657, 11.082, 8.117], [8.466, 9.704, 4.521], [9.741, 9.319, 9.192], [7.249, 1.53, 3.753], [0.779, 8.032, 8.881], [8.191, 6.048, 4.386], [1.274, 4.131, 5.681], [8.382, 3.789, 3.261], [10.537, 7.948, 11.185], [0.425, 7.757, 4.49], [8.918, 7.805, 6.261], [1.305, 6.549, 6.903], [9.48, 0.916, 8.935], [1.807, 2.139, 9.193], [0.606, 9.933, 1.09], [0.138, 5.381, 10.771], [3.29, 0.464, 10.602], [4.759, 1.366, 7.642], [4.666, 6.749, 2.534], [3.966, 2.976, 10.405], [1.008, 9.04, 6.616], [7.315, 3.436, 5.411], [3.075, 8.115, 7.767], [8.327, 5.552, 10.969], [4.989, 10.377, 3.349], [6.048, 3.715, 7.669], [9.232, 10.386, 6.93], [3.479, 3.68, 7.865], [0.106, 4.567, 8.086], [0.541, 1.301, 1.126], [10.297, 5.551, 5.86], [6.029, 6.535, 0.343], [9.737, 3.578, 9.76], [7.423, 2.316, 9.883], [7.291, 5.661, 2.142], [1.367, 3.649, 0.732], [3.187, 4.066, 3.726], [0.84, 5.266, 3.401], [2.68, 6.834, 4.071], [2.212, 4.74, 9.819], [2.451, 9.643, 4.372], [4.573, 3.014, 5.611], [6.443, 4.02, 0.491], [8.549, 2.929, 7.58], [0.944, 7.572, 2.03], [11.083, 10.251, 4.493], [5.086, 10.067, 8.308], [5.569, 1.541, 0.495], [6.713, 8.332, 2.524], [3.12, 1.923, 1.549], [7.184, 10.753, 1.622], [9.803, 5.752, 2.395], [9.898, 6.505, 9.042], [5.057, 9.061, 1.023], [7.431, 10.503, 8.834], [1.15, 2.694, 3.257], [8.073, 1.944, 1.14], [5.851, 3.637, 3.444]], "P": [[6.472, 9.374, 8.237], [8.563, 5.373, 3.031], [1.645, 7.94, 7.572], [1.589, 5.026, 0.029], [7.117, 5.435, 0.551], [7.188, 2.965, 3.948]], "Si": [[2.101, 0.559, 9.479], [10.486, 7.939, 9.579], [0.031, 0.008, 0.32], [8.366, 9.319, 6.069], [4.146, 11.077, 7.455], [5.597, 7.589, 1.54], [1.212, 6.826, 3.412], [4.268, 6.895, 4.094], [4.081, 9.77, 4.587], [7.461, 3.913, 6.947], [1.6, 4.031, 4.074], [6.876, 2.452, 0.184], [0.457, 5.182, 6.639], [10.471, 5.005, 9.431], [8.54, 0.434, 1.52], [4.614, 4.102, 4.434], [4.726, 2.915, 7.204], [6.016, 9.802, 2.192], [8.835, 2.408, 9.083], [9.042, 10.613, 8.528], [11.058, 8.531, 1.382], [8.856, 6.254, 5.891], [2.853, 3.366, 9.302], [0.999, 9.194, 4.978], [9.744, 10.062, 3.58], [3.992, 1.693, 0.193], [1.562, 2.372, 1.721]]}}, "structure_relaxed_by_dft": {"cubic_cell_side_angstrom": 11.182, "positions_angstrom": {"O": [[4.687, 8.242, 4.8], [9.447, 0.274, 2.827], [0.694, 11.104, 10.004], [9.842, 8.866, 2.453], [4.903, 5.582, 4.88], [2.4, 5.993, 0.767], [6.607, 8.061, 8.871], [6.817, 9.369, 6.669], [7.881, 5.466, 6.912], [9.556, 11.173, 0.303], [4.207, 10.675, 5.887], [2.637, 11.044, 8.087], [8.415, 9.706, 4.498], [9.727, 9.297, 9.149], [7.286, 1.521, 3.775], [0.795, 7.998, 8.872], [8.181, 6.04, 4.362], [1.277, 4.114, 5.669], [8.374, 3.786, 3.251], [10.513, 7.944, 11.162], [0.415, 7.719, 4.495], [8.915, 7.806, 6.229], [1.31, 6.53, 6.895], [9.469, 0.925, 8.915], [1.782, 2.125, 9.193], [0.595, 9.934, 1.121], [0.146, 5.374, 10.757], [3.28, 0.445, 10.569], [4.75, 1.353, 7.639], [4.651, 6.727, 2.523], [3.951, 2.957, 10.374], [0.985, 9.007, 6.617], [7.293, 3.463, 5.39], [3.075, 8.11, 7.729], [8.301, 5.539, 10.923], [4.976, 10.348, 3.347], [6.02, 3.707, 7.649], [9.2, 10.384, 6.902], [3.444, 3.655, 7.829], [0.113, 4.546, 8.079], [0.516, 1.337, 1.067], [10.273, 5.533, 5.852], [6.014, 6.523, 0.334], [9.712, 3.57, 9.756], [7.395, 2.308, 9.85], [7.282, 5.647, 2.125], [1.407, 3.679, 0.758], [3.178, 4.032, 3.696], [0.84, 5.241, 3.381], [2.674, 6.798, 4.081], [2.212, 4.735, 9.797], [2.44, 9.604, 4.374], [4.569, 2.975, 5.583], [6.416, 4.018, 0.481], [8.531, 2.94, 7.558], [0.955, 7.57, 2.038], [11.045, 10.22, 4.49], [5.076, 10.034, 8.309], [5.553, 1.528, 0.497], [6.699, 8.307, 2.507], [3.101, 1.895, 1.548], [7.164, 10.739, 1.626], [9.792, 5.739, 2.379], [9.871, 6.492, 9.017], [5.034, 9.051, 1.016], [7.415, 10.489, 8.818], [1.125, 2.667, 3.252], [8.054, 1.961, 1.141], [5.849, 3.59, 3.413]], "P": [[6.464, 9.354, 8.234], [8.553, 5.365, 3.013], [1.646, 7.916, 7.56], [1.6, 5.039, 0.03], [7.097, 5.425, 0.539], [7.191, 2.955, 3.943]], "Si": [[2.083, 0.539, 9.454], [10.467, 7.922, 9.557], [0.016, 0.012, 0.31], [8.335, 9.312, 6.047], [4.134, 11.036, 7.449], [5.57, 7.575, 1.524], [1.21, 6.801, 3.41], [4.264, 6.859, 4.088], [4.072, 9.734, 4.584], [7.435, 3.923, 6.933], [1.591, 4.003, 4.062], [6.851, 2.449, 0.179], [0.462, 5.163, 6.631], [10.443, 4.995, 9.421], [8.518, 0.448, 1.515], [4.609, 4.059, 4.401], [4.706, 2.896, 7.18], [6.001, 9.781, 2.186], [8.815, 2.411, 9.06], [9.027, 10.598, 8.505], [11.032, 8.519, 1.39], [8.839, 6.252, 5.873], [2.833, 3.354, 9.276], [0.985, 9.162, 4.979], [9.71, 10.045, 3.571], [3.977, 1.673, 0.193], [1.548, 2.37, 1.712]]}}, "run_times": ["melt and quench on the learned potential PET-MAD-S 1.6, 6 runs (102 atoms): 7,187 to 7,778 s each on 4 vCPUs (AMD EPYC).", "r²SCAN+rVV10 relaxation in VASP, 6 runs (102 atoms): 231 to 1,124 s each on 16 vCPUs (AMD EPYC, Intel Xeon).", "r²SCAN response to a field in VASP, 4 runs (102 atoms): 877 to 1,546 s each on 16 vCPUs (AMD EPYC, Intel Xeon).", "r²SCAN+rVV10 force constants in VASP, 4 runs (102 atoms): 403 to 863 s each on 16 vCPUs (AMD EPYC, Intel Xeon).", "r²SCAN+rVV10 elastic constants in VASP, 6 runs (102 atoms): 722 to 1,436 s each on 16 vCPUs (AMD EPYC, Intel Xeon).", "HSE06 levels in VASP, 4 runs (102 atoms): 115 to 156 s each on 16 vCPUs (AMD EPYC, Intel Xeon).", "r²SCAN optical spectrum in VASP, 4 runs (102 atoms): 301 to 840 s each on 16 vCPUs (AMD EPYC, Intel Xeon).", "r²SCAN response to a field in VASP (again, by damped steps, as the Born charges had missed their sum rule), 2 runs (102 atoms): 1,224 to 1,338 s each on 16 vCPUs (Intel Xeon)."]}